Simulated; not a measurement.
{"formula": "Cu2CdGeS4", "space_group": "Pmn2_1", "property": "core-level binding energy in X-ray photoemission", "of": {"line": "Cu 2p3/2"}, "method": {"name": "HSE06 without the valence electrons' spin–orbit coupling, with a core electron taken out of one atom in a supercell of 32 atoms, and the valence electrons relaxed (ΔSCF)", "program": "dft", "known_error": "In our tests without moments, this calculation in HSE06 put 15 measured lines of elements past Ti too low by 0.4 to 2.8 eV, so only differences between one element's crystals should be set against measurements."}, "notes": ["The hole leaves the supercell charged. The DFT code adds 0.31 eV for its periodic images, with the electrons' permittivity of 7.4 to 8.1 that it gives in r²SCAN.", "Counted from the valence band's top, an energy tells as much of that top as of the atom's charge, and a spectrum that is counted from the Fermi level would lie higher.", "The energies are the calculation's own, with no measured line to set their scale. In the supercell, the DFT code's search for a lower state of the electrons was off. Satellites, vibrations and surfaces are left out.", "The remaining notes are on the crystal's structure and ground state.", "r²SCAN puts Cu's and Ag's filled d levels too high, so such a compound's gap is typically 0.6 to 1.1 eV too narrow, and can close."], "structure": {"cell": {"a": 7.698, "b": 6.536, "c": 6.293}, "sites": [["Cu", "4b", 0.2494, 0.172, 0], ["Cd", "2a", 0, 0.3423, 0.498], ["Ge", "2a", 0, 0.6776, 0.9958], ["S", "2a", 0, 0.3451, 0.9027], ["S", "2a", 0, 0.7047, 0.3523], ["S", "4b", 0.2304, 0.8449, 0.863]], "relaxed_in": "r²SCAN", "starting_structure": "a measured one from the Crystallography Open Database"}, "values": {"binding_energy_from_the_valence_band_top_eV": 929.46, "counted_from": "the valence band's top"}, "ground_state": {"method": "r²SCAN", "program": "dft", "energy_above_hull_meV_per_atom": 0, "magnetic_order": "none"}, "notes_on_the_results": {"notes": ["The same calculation in plain r²SCAN gives 935.46 eV. Part of that difference is the core's own, and alike in all of the element's crystals."]}, "run_times": {"this_property": ["HSE06 single point (16 atoms, 32 k-points): 62 s on 16 vCPUs (AMD EPYC).", "r²SCAN DFPT permittivity and Born charges with their ground state (16 atoms, 96 k-points, 504-point k-mesh for the density and further k-points of its own for the field's response): 11 min on 16 vCPUs (Intel Xeon).", "pydefect, image-charge correction: 2 s on 4 vCPUs (AMD EPYC).", "HSE06 ΔSCF core-level binding energy from a ground state and a spin-polarised core-hole run (32 atoms, 16 k-points): 18 min on 32 vCPUs (AMD EPYC).", "r²SCAN single point (16 atoms, 32 k-points): 16 s on 4 vCPUs (AMD EPYC).", "r²SCAN ΔSCF core-level binding energy from a ground state and a spin-polarised core-hole run (32 atoms, 16 k-points): 71 s on 16 vCPUs (AMD EPYC).", "Together these used 13 vCPU-hours."]}}